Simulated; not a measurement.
{"formula": "BiFeO3", "space_group": "C2/m", "property": "altermagnetism and spin splitting", "method": {"name": "r²SCAN+U (U = 2.5 eV on Fe)", "program": "dft", "known_error": "Its classing of a given order agreed with a second analysis for all 137 antiferromagnets in our tests, and r²SCAN overstated the largest splitting by 40% in the one metal that we set against photoemission (Yang et al., arXiv:2405.12575)."}, "notes": ["The remaining notes are on the crystal's structure and ground state.", "A real form can lie above another if it is made at high pressure or temperature. DFT can also misrank two forms, as r²SCAN puts rutile above anatase, and hcp Co above bcc.", "In our tests on oxides, the gap in r²SCAN with a U missed measured ones by 0.5 eV on average, and was about as often too wide as too narrow.", "With spin–orbit coupling a gap in r²SCAN+U is usually too narrow, so it needn't be nearer the real one than the gap without.", "r²SCAN+U can choose the wrong magnetic order, or give one to a crystal that really has none."], "caution": "The crystal's structure or ground state is in some doubt; see the notes after the results.", "values": {"is_altermagnet": true, "largest_spin_moment_within_a_sphere_μB": 3.94, "wave_type": "d", "mean_splitting_in_the_top_1_eV_of_filled_states_eV": 0.036, "mean_splitting_in_the_bottom_1_eV_of_empty_states_eV": 0.016, "largest_splitting_in_those_filled_states_eV": 0.254, "is_clearly_below_other_sorts_of_order": true, "best_other_order_less_best_altermagnet_meV_per_magnetic_atom": 44}, "measured": ["Measured on BiFeO3 (perovskite, R3c): ordered moment 3.7 μB (for Fe, neutron diffraction).", "Measured on BiFeO3 (rhombohedrally distorted perovskite, R3c): ordered moment 4.11 μB (single crystal, for Fe)."], "structure": {"cell": {"a": 17.795, "b": 7.856, "c": 5.581, "beta": 108.44}, "sites": [["Bi", "4i", 0.0836, 0, 0.7753], ["Bi", "4i", 0.2529, 0, 0.5407], ["Bi", "4i", 0.4139, 0, 0.2108], ["Fe", "4e", 0.25, 0.25, 0], ["Fe", "8j", 0.0825, 0.2479, 0.3188], ["O", "4g", 0, 0.2182, 0], ["O", "4h", 0, 0.1828, 0.5], ["O", "4i", 0.1148, 0, 0.4151], ["O", "4i", 0.2298, 0, 0.9189], ["O", "4i", 0.442, 0, 0.6301], ["O", "8j", 0.1534, 0.2896, 0.7032], ["O", "8j", 0.1796, 0.2765, 0.2271]], "relaxed_in": "r²SCAN+U (U = 2.5 eV on Fe)", "starting_structure": "a calculated one from the Alexandria database"}, "ground_state": {"method": "r²SCAN+U", "program": "dft", "energy_above_hull_meV_per_atom": 15, "magnetic_order": "antiferromagnetic"}, "notes_on_the_results": {"notes": ["In the calculated order, spins are opposed in all of the Fe2–Fe2 pairs at 3.83 Å and in all at 3.89 Å. An element's sites are numbered as they come in the structure. The real crystal's pattern can be another.", "It is an altermagnet, of d-wave type. No translation or inversion takes one spin's atoms to the other's, but a twofold rotation does. So the two spins' bands are split, with a sign that changes across two surfaces through Γ. Of the orders that were searched, the best that isn't an altermagnet lies 44 meV per Fe higher. That compares the best order of each sort on the structure and k-points of the search's rougher runs, and so leaves out what each gains by relaxing. An order that alternates from cell to cell is no altermagnet. For each of the 5 distinct ways to double the cell, the one that is most like this order was also run, with no atom moved from this order's own relaxed structure. The lowest of those, which alternates across the (2 0 −1) planes, lies 55 meV per Fe higher. The energy that is given for the best other order counts the lowest of the doubled cells too.", "The splittings leave out spin–orbit coupling, and are between each band and the same band of the other spin at its k-point. A mean splitting is over a mesh of 251 k-points that is skewed to keep off the planes where symmetry allows no splitting. The largest splitting found in the top 1 eV of the filled states is 0.25 eV, between −0.29 and −0.03 eV from the valence top, at a point near k = (0.12, 0.47, −0.29). Bands are paired in order of energy, which understates a splitting where they cross. Here k is in the reciprocal axes of the conventional cell.", "The remaining notes are on the crystal's structure and ground state.", "Another structure of this formula, a measured one (COD 2102909) in space group R3c, lies 11 meV per atom below the crystal.", "The ground state's band edges weren't searched for again with spin–orbit coupling, so its gap with that may be too wide."]}, "run_times": {"this_property": ["r²SCAN+U single point with band energies (30 atoms, 120 k-points, bands at 125 k-points, spin-polarised): 73 s on 16 vCPUs (AMD EPYC).", "r²SCAN+U single point, 6 runs (spin-polarised): from 35 s to 75 s (both of those: 60 atoms, 36 k-points) on 16 vCPUs, summing to 5.4 min.", "Together these used 1.8 vCPU-hours."]}}